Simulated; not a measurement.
{"material": "amorphous Hf₀.₆Mg₀.₄O₁.₆ on Si", "family": "amorphous insulators on silicon, germanium and other cubic channels", "design": {"channel": "Si", "host": "Hf", "guest": "Mg", "share": 0.4, "nitrogen": 0}, "what": "one periodic stack of amorphous Hf₀.₆Mg₀.₄O₁.₆ and Si(001), with two interfaces", "formula": "Hf27Mg18O88Si88", "method": "A stack is periodic, with two abrupt interfaces on Si(001), and has no native oxide, interlayer, hydrogen or fixed charge. The insulator has just enough extra anions to take the electrons of the faces' cut bonds. The insulator was melted and quenched between the faces by the learned potential PET-MAD, with every mass set to 25 u, under restraints that keep the channel whole, its back bonds free of anions, the anions apart and the film unpolarised. Then r²SCAN relaxed it for up to about eight steps at one k-point, with the channel's inner planes held, and lined up the two sides by the potentials at their atoms. The insulator's edges are medians over 6 cells of the glass alone, which PET-MAD quenched and r²SCAN relaxed. They are from PBE0 with 1/ε∞ of exact exchange, in one snapshot of PET-MAD's zero-point and 300 K vibrations. The channel's edges are HSE06's at r²SCAN's lattice, with the valence edge raised as spin–orbit coupling raises r²SCAN's. The code is our DFT code, but for the channel's lattice and spin–orbit shift and the glass's ε∞, which are VASP's.", "check_against_measurements": {"summary": "This method failed its check, against internal photoemission from one group on 12 channels and photoemission from seven groups on silicon. Between channels, a change in the insulator's conduction edge over the channel's valence edge was 0.68 eV off (root mean square), where 0.5 was allowed and predicting no change gives 0.70. A change of insulator was 0.69 eV off for electrons, against 0.64, and 0.87 for holes, against 0.92. Without silica, both were about twice as far off as predicting no change. Against internal photoemission, the conduction edges of insulators other than silica lay 0.5 eV too low on silicon, on average, and 0.5 eV too high on germanium. Barriers for holes were 0.7 eV too high on average, and Al₂O₃'s and HfO₂'s on silicon 0.9 to 2.3 eV too high. Nine of the alloy channels weren't compared, SiGe among them. The channel's gap, which the barrier for electrons subtracts, is unchecked, as are the density, the permittivity and the bonds.", "properties": {}}, "caveats": ["The potential feels no long-range field, and it sets where the ions near the interface end up, and so the interface's dipole. Melting eight pairs again in r²SCAN moved their mean barriers by up to 0.7 eV, and the standard errors leave that out.", "A stack has a gap if r²SCAN gives it over 0.3 eV at its one k-point. The others are averaged in, and the mean is unsound if they are the majority.", "By our own rule, a cell is partly crystallised if its cations' strongest Bragg peak is over half a perfect crystal's. Glassy ones have 0.15 to 0.4 of it, and some lie between.", "The hybrid's gaps of these glasses can miss those of real films by about 2 eV either way. Silica's is 9.9 eV against a measured 8.9 (Afanas'ev and Stesmans, 2000)."], "against_photoemission": "This very pair wasn't compared. In the check's HfO₂ on Si, the insulator's conduction edge over the channel's valence edge is 0.65 eV below the median of 3 series of measurements (whose values span 0.1 eV), and the barrier for holes is 1.12 eV above the median of 6 series of measurements (whose values span 0.6 eV). In the check's Hf₀.₇Si₀.₃O₂ on Si, the insulator's conduction edge over the channel's valence edge is 0.37 eV below the median of 2 series of measurements (whose values span 0.5 eV), and the barrier for holes is 1.20 eV above the median of 2 series of measurements (whose values span 0.6 eV). In the check's Hf₀.₉Si₀.₁O₂ on Si, the insulator's conduction edge over the channel's valence edge is 0.25 eV below one group's measured value, and the barrier for holes is 0.63 eV above one group's measured value. This design may miss by another amount.", "this_stack": {"electron_barrier_ev": 1.607, "hole_barrier_ev": 3.515, "r2scan_gap_at_one_k_point_ev": 1.116}, "mean_of_all_stacks": {"electron_barrier_ev": 1.627, "hole_barrier_ev": 3.495, "percent_with_a_gap": 100.0}, "partly_crystallised": false, "strongest_bragg_peak_of_the_cations": 0.17, "mean_atom_of_the_channel_faces": {"bonds_to_insulator_anions": 2.062, "bonds_to_insulator_cations": 0.0, "bonds_along_the_face": 0.0, "share_with_under_four_bonds": 0.0}, "largest_force_left_ev_angstrom": 0.09, "quench_ps": 14.1, "structure_from_learned_potential": {"lattice_angstrom": [[10.88, 0.0, 0.0], [0.0, 10.88, 0.0], [0.0, 0.0, 29.361]], "sites_fractional": [["Si", 0.0421, 0.0186, 0.4703], ["Si", 0.2451, 0.241, 0.4763], ["Si", 0.979, 0.4825, 0.4561], ["Si", 0.2853, 0.7666, 0.464], ["Si", 0.4915, 0.977, 0.4682], ["Si", 0.7796, 0.2751, 0.4717], ["Si", 0.5325, 0.5184, 0.4576], ["Si", 0.7345, 0.7255, 0.463], ["Si", 0.1277, 0.362, 0.4182], ["Si", 0.3805, 0.1296, 0.4225], ["Si", 0.1371, 0.8767, 0.4198], ["Si", 0.3835, 0.6257, 0.4152], ["Si", 0.6392, 0.3692, 0.4174], ["Si", 0.8853, 0.1252, 0.4253], ["Si", 0.6284, 0.8735, 0.4189], ["Si", 0.8707, 0.6241, 0.413], ["Si", 0.9982, 0.2469, 0.3715], ["Si", 0.2565, 0.0054, 0.3723], ["Si", 0.004, 0.7549, 0.3722], ["Si", 0.2491, 0.4973, 0.3723], ["Si", 0.5022, 0.2497, 0.3727], ["Si", 0.7556, 0.0034, 0.3747], ["Si", 0.5047, 0.753, 0.3697], ["Si", 0.7496, 0.4981, 0.3682], ["Si", 0.125, 0.125, 0.3242], ["Si", 0.375, 0.375, 0.3242], ["Si", 0.125, 0.625, 0.3242], ["Si", 0.375, 0.875, 0.3242], ["Si", 0.625, 0.125, 0.3242], ["Si", 0.875, 0.375, 0.3242], ["Si", 0.625, 0.625, 0.3242], ["Si", 0.875, 0.875, 0.3242], ["Si", 0.0, 0.0, 0.2779], ["Si", 0.25, 0.25, 0.2779], ["Si", 0.0, 0.5, 0.2779], ["Si", 0.25, 0.75, 0.2779], ["Si", 0.5, 0.0, 0.2779], ["Si", 0.75, 0.25, 0.2779], ["Si", 0.5, 0.5, 0.2779], ["Si", 0.75, 0.75, 0.2779], ["Si", 0.125, 0.375, 0.2316], ["Si", 0.375, 0.125, 0.2316], ["Si", 0.125, 0.875, 0.2316], ["Si", 0.375, 0.625, 0.2316], ["Si", 0.625, 0.375, 0.2316], ["Si", 0.875, 0.125, 0.2316], ["Si", 0.625, 0.875, 0.2316], ["Si", 0.875, 0.625, 0.2316], ["Si", 0.0, 0.25, 0.1853], ["Si", 0.25, 0.0, 0.1853], ["Si", 0.0, 0.75, 0.1853], ["Si", 0.25, 0.5, 0.1853], ["Si", 0.5, 0.25, 0.1853], ["Si", 0.75, 0.0, 0.1853], ["Si", 0.5, 0.75, 0.1853], ["Si", 0.75, 0.5, 0.1853], ["Si", 0.125, 0.125, 0.139], ["Si", 0.375, 0.375, 0.139], ["Si", 0.125, 0.625, 0.139], ["Si", 0.375, 0.875, 0.139], ["Si", 0.625, 0.125, 0.139], ["Si", 0.875, 0.375, 0.139], ["Si", 0.625, 0.625, 0.139], ["Si", 0.875, 0.875, 0.139], ["Si", 0.9984, 0.0014, 0.0902], ["Si", 0.2496, 0.2518, 0.0909], ["Si", 0.0061, 0.4962, 0.0933], ["Si", 0.2499, 0.7504, 0.0921], ["Si", 0.4997, 0.0002, 0.0922], ["Si", 0.755, 0.2429, 0.0922], ["Si", 0.499, 0.5021, 0.0911], ["Si", 0.7475, 0.7517, 0.0919], ["Si", 0.1248, 0.3735, 0.0423], ["Si", 0.3794, 0.1299, 0.0455], ["Si", 0.1257, 0.8765, 0.0451], ["Si", 0.3754, 0.6303, 0.0433], ["Si", 0.6281, 0.3706, 0.0491], ["Si", 0.8749, 0.1198, 0.0397], ["Si", 0.6182, 0.8719, 0.0437], ["Si", 0.883, 0.6275, 0.0503], ["Si", 0.9694, 0.2807, 0.995], ["Si", 0.2586, 0.9985, 0.0009], ["Si", 0.0251, 0.7245, 0.0007], ["Si", 0.2369, 0.5185, 0.9978], ["Si", 0.5345, 0.2265, 0.0002], ["Si", 0.7288, 0.0016, 0.995], ["Si", 0.4619, 0.7867, 0.9944], ["Si", 0.7667, 0.4896, 0.0089], ["O", 0.926, 0.2761, 0.8184], ["Hf", 0.258, 0.0705, 0.562], ["O", 0.8806, 0.6147, 0.7837], ["O", 0.7833, 0.9577, 0.5818], ["O", 0.7562, 0.9161, 0.689], ["O", 0.6979, 0.5697, 0.9701], ["O", 0.6389, 0.3846, 0.783], ["Hf", 0.6303, 0.7805, 0.6737], ["Mg", 0.9088, 0.5303, 0.5516], ["O", 0.2925, 0.4852, 0.9478], ["Hf", 0.7811, 0.9869, 0.8752], ["Hf", 0.4846, 0.4852, 0.8146], ["Mg", 0.218, 0.6173, 0.8138], ["O", 0.4865, 0.7364, 0.5671], ["O", 0.0226, 0.565, 0.5004], ["Mg", 0.8657, 0.9918, 0.6423], ["Hf", 0.0144, 0.1554, 0.7738], ["Mg", 0.7832, 0.7247, 0.9441], ["O", 0.5932, 0.045, 0.8933], ["O", 0.137, 0.2889, 0.8736], ["Hf", 0.3224, 0.7124, 0.6017], ["O", 0.7376, 0.0846, 0.8189], ["Hf", 0.0297, 0.2948, 0.6213], ["O", 0.0402, 0.8214, 0.7087], ["O", 0.0528, 0.4254, 0.5738], ["O", 0.7322, 0.2349, 0.5228], ["Hf", 0.5677, 0.5721, 0.5589], ["O", 0.6236, 0.6287, 0.4818], ["O", 0.2811, 0.9012, 0.7582], ["O", 0.9477, 0.9786, 0.7771], ["Mg", 0.4105, 0.0362, 0.7518], ["O", 0.515, 0.5332, 0.8773], ["O", 0.612, 0.6154, 0.6308], ["Mg", 0.8005, 0.5577, 0.6392], ["O", 0.1506, 0.0966, 0.82], ["O", 0.0005, 0.8881, 0.6192], ["Hf", 0.1996, 0.9389, 0.7015], ["O", 0.915, 0.1622, 0.6466], ["Mg", 0.4831, 0.9144, 0.5716], ["O", 0.2918, 0.4487, 0.8293], ["O", 0.8642, 0.3891, 0.9861], ["O", 0.8489, 0.1585, 0.7351], ["Hf", 0.0591, 0.452, 0.7238], ["Hf", 0.5191, 0.7996, 0.7965], ["O", 0.6564, 0.4071, 0.6914], ["Mg", 0.4012, 0.3526, 0.5458], ["Hf", 0.7419, 0.0072, 0.7536], ["O", 0.775, 0.6176, 0.8909], ["O", 0.561, 0.9578, 0.7653], ["O", 0.3485, 0.5331, 0.5711], ["Hf", 0.9602, 0.7995, 0.7686], ["O", 0.2398, 0.7738, 0.6651], ["O", 0.7547, 0.3424, 0.8825], ["Mg", 0.6688, 0.4854, 0.9098], ["O", 0.4002, 0.8725, 0.8401], ["O", 0.3642, 0.9, 0.9821], ["O", 0.7718, 0.8288, 0.7763], ["O", 0.0134, 0.5088, 0.8822], ["Mg", 0.5213, 0.295, 0.7373], ["Mg", 0.7428, 0.2684, 0.82], ["O", 0.5567, 0.0019, 0.518], ["O", 0.3419, 0.1935, 0.5197], ["Hf", 0.1826, 0.53, 0.538], ["O", 0.6322, 0.1163, 0.9861], ["O", 0.3687, 0.2065, 0.763], ["O", 0.6264, 0.6208, 0.795], ["O", 0.8457, 0.3771, 0.6285], ["Hf", 0.9034, 0.8433, 0.5591], ["O", 0.1805, 0.5812, 0.7463], ["O", 0.1484, 0.6597, 0.5914], ["O", 0.889, 0.8275, 0.8614], ["Hf", 0.1169, 0.1054, 0.8987], ["Mg", 0.3876, 0.6156, 0.9136], ["O", 0.0973, 0.7624, 0.8146], ["O", 0.495, 0.2828, 0.9506], ["O", 0.2432, 0.6882, 0.5077], ["Hf", 0.2708, 0.26, 0.8206], ["O", 0.737, 0.5083, 0.56], ["Hf", 0.7775, 0.2533, 0.6806], ["O", 0.1377, 0.3094, 0.7659], ["Hf", 0.5, 0.4514, 0.657], ["Hf", 0.0646, 0.7532, 0.8864], ["O", 0.0054, 0.9465, 0.5169], ["Hf", 0.4882, 0.1917, 0.8923], ["Mg", 0.2267, 0.9177, 0.8246], ["O", 0.7574, 0.9213, 0.9475], ["O", 0.9679, 0.7545, 0.9497], ["Mg", 0.1875, 0.465, 0.892], ["O", 0.1193, 0.0975, 0.7172], ["O", 0.1318, 0.3467, 0.6747], ["O", 0.376, 0.5905, 0.6562], ["O", 0.3786, 0.8788, 0.4813], ["O", 0.2435, 0.3811, 0.5036], ["O", 0.3514, 0.0465, 0.6872], ["O", 0.389, 0.6538, 0.7927], ["Hf", 0.7678, 0.6982, 0.834], ["O", 0.638, 0.8256, 0.8526], ["O", 0.1468, 0.1664, 0.5986], ["Mg", 0.7113, 0.3359, 0.5808], ["O", 0.1457, 0.1212, 0.4922], ["O", 0.3213, 0.1387, 0.8791], ["O", 0.7519, 0.6478, 0.6985], ["O", 0.5017, 0.7517, 0.7208], ["O", 0.8794, 0.3876, 0.4822], ["O", 0.5362, 0.3977, 0.5924], ["Mg", 0.5044, 0.8839, 0.8945], ["Hf", 0.048, 0.7218, 0.6451], ["O", 0.6226, 0.1508, 0.7108], ["O", 0.9316, 0.0811, 0.8882], ["Mg", 0.6836, 0.0859, 0.5551], ["O", 0.1315, 0.6245, 0.9877], ["O", 0.1414, 0.9147, 0.887], ["O", 0.4924, 0.7472, 0.9414], ["O", 0.2226, 0.6532, 0.8828], ["O", 0.4418, 0.4789, 0.732], ["O", 0.4715, 0.2979, 0.8382], ["O", 0.4989, 0.4567, 0.5064], ["O", 0.5456, 0.9184, 0.6371], ["O", 0.1863, 0.0693, 0.9607], ["O", 0.6675, 0.182, 0.6207], ["O", 0.42, 0.1005, 0.5926], ["Hf", 0.5095, 0.1051, 0.6514], ["O", 0.9021, 0.6762, 0.5976], ["Mg", 0.2568, 0.2264, 0.706], ["O", 0.8792, 0.397, 0.7274], ["Hf", 0.3479, 0.6373, 0.722], ["Hf", 0.7452, 0.5188, 0.7462], ["O", 0.0093, 0.2513, 0.9426], ["O", 0.9946, 0.5704, 0.6765], ["Hf", 0.9432, 0.3439, 0.8823], ["O", 0.2961, 0.8939, 0.5794], ["O", 0.8036, 0.7645, 0.5094], ["O", 0.4283, 0.2825, 0.6721]]}, "structure_after_r2scan": {"lattice_angstrom": [[10.88, 0.0, 0.0], [0.0, 10.88, 0.0], [0.0, 0.0, 29.361]], "sites_fractional": [["Si", 0.0371, 0.0205, 0.469], ["Si", 0.2404, 0.2437, 0.4745], ["Si", 0.9748, 0.4845, 0.4551], ["Si", 0.2807, 0.7671, 0.464], ["Si", 0.4867, 0.9783, 0.4672], ["Si", 0.7757, 0.2775, 0.4706], ["Si", 0.5279, 0.5189, 0.4568], ["Si", 0.7316, 0.7255, 0.4626], ["Si", 0.1244, 0.3641, 0.4184], ["Si", 0.3784, 0.1319, 0.4227], ["Si", 0.1334, 0.877, 0.4198], ["Si", 0.3789, 0.6262, 0.4153], ["Si", 0.6356, 0.3701, 0.4171], ["Si", 0.8818, 0.1266, 0.4249], ["Si", 0.6263, 0.8748, 0.4191], ["Si", 0.8679, 0.6258, 0.4125], ["Si", 0.9973, 0.2475, 0.3712], ["Si", 0.2557, 0.0052, 0.3723], ["Si", 0.003, 0.7551, 0.3716], ["Si", 0.2474, 0.4967, 0.3719], ["Si", 0.5006, 0.2488, 0.3721], ["Si", 0.7541, 0.003, 0.3741], ["Si", 0.5034, 0.7521, 0.3698], ["Si", 0.7483, 0.4977, 0.368], ["Si", 0.125, 0.125, 0.3242], ["Si", 0.375, 0.375, 0.3242], ["Si", 0.125, 0.625, 0.3242], ["Si", 0.375, 0.875, 0.3242], ["Si", 0.625, 0.125, 0.3242], ["Si", 0.875, 0.375, 0.3242], ["Si", 0.625, 0.625, 0.3242], ["Si", 0.875, 0.875, 0.3242], ["Si", 0.0, 0.0, 0.2779], ["Si", 0.25, 0.25, 0.2779], ["Si", 0.0, 0.5, 0.2779], ["Si", 0.25, 0.75, 0.2779], ["Si", 0.5, 0.0, 0.2779], ["Si", 0.75, 0.25, 0.2779], ["Si", 0.5, 0.5, 0.2779], ["Si", 0.75, 0.75, 0.2779], ["Si", 0.125, 0.375, 0.2316], ["Si", 0.375, 0.125, 0.2316], ["Si", 0.125, 0.875, 0.2316], ["Si", 0.375, 0.625, 0.2316], ["Si", 0.625, 0.375, 0.2316], ["Si", 0.875, 0.125, 0.2316], ["Si", 0.625, 0.875, 0.2316], ["Si", 0.875, 0.625, 0.2316], ["Si", 0.0, 0.25, 0.1853], ["Si", 0.25, 0.0, 0.1853], ["Si", 0.0, 0.75, 0.1853], ["Si", 0.25, 0.5, 0.1853], ["Si", 0.5, 0.25, 0.1853], ["Si", 0.75, 0.0, 0.1853], ["Si", 0.5, 0.75, 0.1853], ["Si", 0.75, 0.5, 0.1853], ["Si", 0.125, 0.125, 0.139], ["Si", 0.375, 0.375, 0.139], ["Si", 0.125, 0.625, 0.139], ["Si", 0.375, 0.875, 0.139], ["Si", 0.625, 0.125, 0.139], ["Si", 0.875, 0.375, 0.139], ["Si", 0.625, 0.625, 0.139], ["Si", 0.875, 0.875, 0.139], ["Si", 0.997, 0.0019, 0.0906], ["Si", 0.248, 0.2529, 0.0912], ["Si", 0.0048, 0.4973, 0.0932], ["Si", 0.2485, 0.7505, 0.0919], ["Si", 0.4984, 0.0008, 0.0922], ["Si", 0.7532, 0.2434, 0.0922], ["Si", 0.4977, 0.5025, 0.0912], ["Si", 0.7462, 0.7522, 0.0919], ["Si", 0.1218, 0.3734, 0.0421], ["Si", 0.3758, 0.1296, 0.0459], ["Si", 0.1215, 0.8754, 0.0452], ["Si", 0.3725, 0.6288, 0.0427], ["Si", 0.6248, 0.37, 0.0488], ["Si", 0.8721, 0.1196, 0.0398], ["Si", 0.6151, 0.8706, 0.0434], ["Si", 0.8787, 0.6263, 0.05], ["Si", 0.966, 0.28, 0.9959], ["Si", 0.2557, 0.9971, 0.0018], ["Si", 0.0194, 0.7245, 0.0007], ["Si", 0.2305, 0.5197, 0.9977], ["Si", 0.529, 0.2264, 0.0006], ["Si", 0.7232, 0.0038, 0.9955], ["Si", 0.4581, 0.7858, 0.9944], ["Si", 0.7641, 0.4869, 0.0083], ["O", 0.9132, 0.2774, 0.8182], ["Hf", 0.2451, 0.0754, 0.5599], ["O", 0.8669, 0.6181, 0.7836], ["O", 0.7739, 0.9612, 0.5807], ["O", 0.7428, 0.919, 0.6886], ["O", 0.6926, 0.5668, 0.97], ["O", 0.6246, 0.3873, 0.7825], ["Hf", 0.6166, 0.7835, 0.673], ["Mg", 0.8984, 0.5401, 0.5498], ["O", 0.2824, 0.4861, 0.947], ["Hf", 0.7723, 0.9921, 0.8755], ["Hf", 0.4709, 0.4873, 0.8141], ["Mg", 0.2043, 0.6203, 0.8134], ["O", 0.4763, 0.7408, 0.5659], ["O", 0.0175, 0.5689, 0.4991], ["Mg", 0.8538, 0.9949, 0.642], ["Hf", 0.0017, 0.1563, 0.7738], ["Mg", 0.7737, 0.7254, 0.9453], ["O", 0.5812, 0.049, 0.8931], ["O", 0.1257, 0.2895, 0.8732], ["Hf", 0.3106, 0.7177, 0.6], ["O", 0.7262, 0.0864, 0.8187], ["Hf", 0.0169, 0.2988, 0.6207], ["O", 0.0282, 0.8243, 0.7083], ["O", 0.0395, 0.431, 0.5737], ["O", 0.7278, 0.2382, 0.5219], ["Hf", 0.5572, 0.5763, 0.5581], ["O", 0.6181, 0.6302, 0.4805], ["O", 0.2679, 0.9044, 0.7572], ["O", 0.9357, 0.9799, 0.7765], ["Mg", 0.3961, 0.0408, 0.751], ["O", 0.5029, 0.536, 0.8765], ["O", 0.6, 0.6201, 0.63], ["Mg", 0.7894, 0.5619, 0.6378], ["O", 0.1402, 0.0991, 0.8191], ["O", 0.9911, 0.8927, 0.619], ["Hf", 0.1867, 0.9429, 0.7004], ["O", 0.902, 0.1658, 0.6464], ["Mg", 0.4711, 0.9193, 0.5705], ["O", 0.2773, 0.4522, 0.8288], ["O", 0.8614, 0.3876, 0.9846], ["O", 0.8353, 0.1617, 0.7352], ["Hf", 0.0451, 0.4547, 0.7237], ["Hf", 0.505, 0.8038, 0.7961], ["O", 0.6412, 0.4102, 0.6908], ["Mg", 0.392, 0.3554, 0.5452], ["Hf", 0.7278, 0.0103, 0.7533], ["O", 0.7623, 0.6241, 0.8909], ["O", 0.5465, 0.9632, 0.7657], ["O", 0.3402, 0.5363, 0.5711], ["Hf", 0.9463, 0.801, 0.7676], ["O", 0.2272, 0.7806, 0.6631], ["O", 0.7404, 0.3423, 0.8824], ["Mg", 0.6582, 0.4888, 0.9091], ["O", 0.3865, 0.8743, 0.8404], ["O", 0.3612, 0.8998, 0.9821], ["O", 0.7579, 0.832, 0.7756], ["O", 0.9959, 0.5017, 0.8834], ["Mg", 0.5078, 0.2995, 0.7357], ["Mg", 0.7305, 0.2709, 0.8191], ["O", 0.5495, 0.0053, 0.5173], ["O", 0.3353, 0.1958, 0.5186], ["Hf", 0.1729, 0.5311, 0.538], ["O", 0.6278, 0.1184, 0.9857], ["O", 0.3553, 0.2116, 0.762], ["O", 0.613, 0.6238, 0.7945], ["O", 0.833, 0.3803, 0.6287], ["Hf", 0.896, 0.8494, 0.5588], ["O", 0.1675, 0.5838, 0.7457], ["O", 0.1374, 0.662, 0.5909], ["O", 0.8764, 0.8327, 0.8609], ["Hf", 0.1116, 0.1088, 0.9003], ["Mg", 0.3752, 0.6183, 0.9132], ["O", 0.0832, 0.7657, 0.8139], ["O", 0.4842, 0.2812, 0.9513], ["O", 0.2384, 0.6914, 0.5087], ["Hf", 0.2567, 0.2637, 0.8197], ["O", 0.7278, 0.5133, 0.5603], ["Hf", 0.7651, 0.2566, 0.6805], ["O", 0.1232, 0.3127, 0.7659], ["Hf", 0.4862, 0.456, 0.656], ["Hf", 0.0517, 0.7595, 0.8859], ["O", 0.997, 0.9516, 0.5162], ["Hf", 0.4751, 0.1943, 0.8922], ["Mg", 0.2137, 0.9214, 0.8237], ["O", 0.751, 0.9264, 0.9473], ["O", 0.9596, 0.7562, 0.95], ["Mg", 0.1714, 0.4667, 0.8922], ["O", 0.1058, 0.1006, 0.7169], ["O", 0.1169, 0.3498, 0.6744], ["O", 0.3646, 0.5973, 0.6559], ["O", 0.3737, 0.8806, 0.4802], ["O", 0.2342, 0.3828, 0.5041], ["O", 0.3382, 0.0512, 0.6864], ["O", 0.3754, 0.6572, 0.7926], ["Hf", 0.7532, 0.7025, 0.8337], ["O", 0.6242, 0.8293, 0.8517], ["O", 0.1342, 0.1731, 0.5965], ["Mg", 0.7016, 0.3398, 0.5802], ["O", 0.1404, 0.1224, 0.4908], ["O", 0.3088, 0.139, 0.8794], ["O", 0.7388, 0.6506, 0.6979], ["O", 0.4898, 0.7564, 0.7205], ["O", 0.8751, 0.3902, 0.4811], ["O", 0.5267, 0.4016, 0.5918], ["Mg", 0.4932, 0.8875, 0.8944], ["Hf", 0.0375, 0.725, 0.6445], ["O", 0.609, 0.1543, 0.7097], ["O", 0.9213, 0.0897, 0.8871], ["Mg", 0.6746, 0.0907, 0.5545], ["O", 0.1256, 0.6256, 0.9868], ["O", 0.129, 0.9188, 0.8868], ["O", 0.4863, 0.747, 0.9409], ["O", 0.2065, 0.6552, 0.8826], ["O", 0.4282, 0.4832, 0.7315], ["O", 0.4556, 0.3003, 0.8382], ["O", 0.491, 0.4589, 0.5057], ["O", 0.5321, 0.9216, 0.6365], ["O", 0.184, 0.0674, 0.9613], ["O", 0.6544, 0.185, 0.6192], ["O", 0.4062, 0.1051, 0.5918], ["Hf", 0.4961, 0.1097, 0.6501], ["O", 0.8914, 0.6821, 0.5975], ["Mg", 0.2435, 0.2291, 0.7049], ["O", 0.8648, 0.4006, 0.7269], ["Hf", 0.3352, 0.6409, 0.7219], ["Hf", 0.7315, 0.5226, 0.7456], ["O", 0.0068, 0.2469, 0.9438], ["O", 0.9831, 0.5736, 0.6761], ["Hf", 0.9293, 0.3368, 0.8832], ["O", 0.2838, 0.8991, 0.5773], ["O", 0.8, 0.7615, 0.5097], ["O", 0.415, 0.287, 0.6707]]}, "definitions": "The barrier for holes is the channel's valence edge less the insulator's, and that for electrons is the insulator's conduction edge less the channel's. By our own rule, the glass's valence edge passes over one filled level for every 20 anions, which in oxides usually puts it 0.2 to 0.7 eV under the highest, and with nitrogen can put it further. Its conduction edge passes over up to as many empty levels that are spread over fewer than ten atoms.", "run_times": ["r²SCAN and HSE06 on the channel's crystal in our DFT code (8 atoms): 26 s on 16 vCPUs (Intel Xeon).", "melt, quench and vibrations of the glass with PET-MAD, 6 runs (104 atoms): 1,534 to 2,556 s each on 4 vCPUs (AMD EPYC).", "r²SCAN relaxation of the glass in our DFT code, 6 runs (104 atoms): 89 to 651 s each on 16 vCPUs (AMD EPYC, Intel Xeon).", "levels of the glass in our DFT code, once with HSE06 and twice with dielectric-dependent PBE0, 6 runs (104 atoms): 507 to 1,567 s each on 16 vCPUs (AMD EPYC, Intel Xeon).", "melt and quench of the insulator on the channel with PET-MAD, 10 runs (221 atoms): 489 to 1,217 s each on 16 vCPUs (AMD EPYC, Intel Xeon).", "r²SCAN relaxation of the stack in our DFT code, 10 runs (221 atoms): 156 to 453 s each on 16 vCPUs (AMD EPYC, Intel Xeon)."]}